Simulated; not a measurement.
{"formula": "BaZn3(CO3)4", "space_group": "R32", "property": "phonon spectrum", "method": {"name": "harmonic phonons by finite displacements in r²SCAN", "program": "Our DFT code for the forces and phonopy 4.13 for the interpolation, with our own scripts for the force constants and sums", "known_error": "In our tests of r²SCAN, 11 of 136 crystals with a measured structure had an imaginary mode, and in 7 crystals whose lowest mode was at 20i to 73i cm⁻¹, VASP's lay within 9 cm⁻¹ of it."}, "notes": ["The force constants are from frozen waves at 4 distinct wavevectors, on a superlattice that is at least 12 Å across.", "The LO–TO splitting is from Born charges and ε∞ found by perturbation theory in our DFT code with r²SCAN.", "The optical frequencies at Γ are without the shift of the longitudinal modes.", "The zone's boundary is listed only where a wave doubles the cell.", "The dispersion's lines are in the reciprocal axes of the conventional cell, and run from Γ up to the wave that doubles the primitive cell. A point with * is interpolated, which is least sure for the lowest branches, and can make a real mode imaginary. At ζ = 0 the longitudinal modes have their shift for that direction.", "A negative frequency is an imaginary one.", "Wavevectors q are in the reciprocal axes of the conventional cell. After ≡ comes the shortest equivalent one.", "The remaining notes are on the crystal's structure and ground state.", "The gap in r²SCAN is typically 20 to 30% too narrow, by our tests."], "caution": "Some of these results are doubtful; see the notes after them.", "values": {"has_imaginary_modes": true, "most_imaginary_frequency_cm-1": -34, "most_imaginary_at": "Γ", "highest_frequency_cm-1": 1608, "optical_frequencies_at_gamma_cm-1": [-34, 59, 59, 85, 105, 105, 117, 125, 125, 128, 139, 139, 158, 170, 170, 187, 198, 198, 198, 243, 243, 269, 270, 270, 290, 290, 291, 306, 321, 321, 352, 352, 376, 678, 678, 696, 696, 698, 712, 726, 726, 838, 851, 851, 864, 1068, 1094, 1094, 1111, 1368, 1368, 1382, 1382, 1399, 1497, 1522, 1522], "highest_longitudinal_frequency_at_gamma_cm-1": 1608, "frequencies_at_zone_boundary_cm-1": {"q = (1/2, 0, 1/2)": [27, 57, 70, 73, 85, 99, 107, 115, 116, 124, 131, 139, 152, 154, 159, 165, 174, 176, 178, 194, 198, 217, 239, 239, 251, 263, 273, 280, 281, 304, 312, 314, 328, 347, 364, 373, 680, 683, 690, 695, 696, 718, 724, 726, 844, 846, 855, 866, 1070, 1098, 1101, 1105, 1370, 1371, 1378, 1410, 1411, 1513, 1528, 1559], "q = (0, 1/2, 1) ≡ (1/2, 1/2, 0)": [47, 62, 72, 78, 88, 98, 104, 120, 125, 128, 128, 140, 145, 169, 170, 172, 176, 194, 196, 196, 205, 212, 215, 238, 243, 249, 275, 277, 293, 301, 302, 313, 325, 343, 355, 377, 681, 685, 688, 694, 697, 722, 724, 725, 838, 851, 855, 865, 1072, 1099, 1101, 1104, 1338, 1353, 1373, 1412, 1458, 1496, 1530, 1599], "q = (0, 0, 3/2) ≡ (0, 1, 1/2)": [62, 67, 78, 78, 93, 93, 98, 98, 117, 117, 138, 142, 142, 142, 171, 171, 194, 194, 200, 202, 226, 230, 230, 230, 234, 234, 252, 295, 295, 300, 304, 304, 321, 361, 361, 365, 679, 679, 687, 700, 700, 723, 725, 725, 843, 843, 858, 864, 1072, 1101, 1102, 1102, 1335, 1338, 1338, 1434, 1434, 1546, 1546, 1575]}, "dispersion_cm-1": {"(ζ, 0, 0)": {"ζ = 0": [-34, 0, 0, 0, 59, 62, 85, 105, 105, 117, 125, 127, 128, 139, 153, 158, 170, 182, 187, 198, 198, 213, 243, 266, 269, 270, 270, 290, 291, 306, 306, 321, 351, 352, 358, 376, 678, 678, 696, 696, 698, 712, 726, 727, 838, 851, 852, 864, 1068, 1094, 1098, 1111, 1368, 1382, 1382, 1399, 1430, 1497, 1522, 1608], "ζ = 3/4*": [57, 59, 75, 79, 84, 92, 100, 106, 115, 127, 135, 144, 157, 162, 166, 174, 183, 187, 190, 201, 209, 218, 219, 230, 240, 248, 255, 289, 296, 300, 309, 312, 326, 345, 359, 378, 676, 682, 690, 697, 699, 721, 724, 727, 838, 851, 855, 866, 1072, 1099, 1101, 1104, 1342, 1354, 1359, 1422, 1445, 1500, 1547, 1589], "ζ = 3/2": [47, 62, 72, 78, 88, 98, 104, 120, 125, 128, 128, 140, 145, 169, 170, 172, 176, 194, 196, 196, 205, 212, 215, 238, 243, 249, 275, 277, 293, 301, 302, 313, 325, 343, 355, 377, 681, 685, 688, 694, 697, 722, 724, 725, 838, 851, 855, 865, 1072, 1099, 1101, 1104, 1338, 1353, 1373, 1412, 1458, 1496, 1530, 1599]}, "(ζ, ζ, 0)": {"ζ = 0": [-34, 0, 0, 0, 59, 62, 85, 105, 105, 117, 125, 127, 128, 139, 153, 158, 170, 182, 187, 198, 198, 213, 243, 266, 269, 270, 270, 290, 291, 306, 306, 321, 351, 352, 358, 376, 678, 678, 696, 696, 698, 712, 726, 727, 838, 851, 852, 864, 1068, 1094, 1098, 1111, 1368, 1382, 1382, 1399, 1430, 1497, 1522, 1608], "ζ = 1/3*": [37, 47, 65, 81, 86, 90, 96, 118, 121, 125, 129, 143, 148, 158, 164, 172, 173, 190, 194, 195, 207, 213, 218, 241, 246, 254, 274, 280, 293, 303, 305, 312, 333, 344, 355, 377, 682, 682, 690, 693, 696, 720, 725, 725, 838, 851, 854, 865, 1071, 1098, 1100, 1106, 1349, 1358, 1374, 1409, 1452, 1497, 1528, 1602], "ζ = 1/2": [47, 62, 72, 78, 88, 98, 104, 120, 125, 128, 128, 140, 145, 169, 170, 172, 176, 194, 196, 196, 205, 212, 215, 238, 243, 249, 275, 277, 293, 301, 302, 313, 325, 343, 355, 377, 681, 685, 688, 694, 697, 722, 724, 725, 838, 851, 855, 865, 1072, 1099, 1101, 1104, 1338, 1353, 1373, 1412, 1458, 1496, 1530, 1599]}, "(0, 0, ζ)": {"ζ = 0": [0, 0, 0, 14, 59, 59, 105, 105, 114, 117, 125, 125, 139, 139, 147, 165, 170, 170, 198, 198, 198, 205, 243, 243, 270, 270, 270, 290, 290, 294, 321, 321, 352, 352, 361, 376, 678, 678, 696, 696, 698, 712, 726, 726, 846, 851, 851, 870, 1068, 1094, 1094, 1111, 1368, 1368, 1382, 1382, 1399, 1503, 1522, 1522], "ζ = 3/4*": [57, 65, 71, 74, 79, 103, 112, 115, 122, 122, 126, 144, 147, 149, 160, 165, 173, 184, 187, 194, 206, 220, 230, 232, 242, 243, 258, 287, 298, 299, 306, 314, 339, 345, 365, 376, 673, 681, 692, 698, 699, 718, 725, 728, 840, 852, 854, 868, 1071, 1097, 1099, 1106, 1344, 1363, 1365, 1411, 1439, 1496, 1550, 1563], "ζ = 3/2": [62, 67, 78, 78, 93, 93, 98, 98, 117, 117, 138, 142, 142, 142, 171, 171, 194, 194, 200, 202, 226, 230, 230, 230, 234, 234, 252, 295, 295, 300, 304, 304, 321, 361, 361, 365, 679, 679, 687, 700, 700, 723, 725, 725, 843, 843, 858, 864, 1072, 1101, 1102, 1102, 1335, 1338, 1338, 1434, 1434, 1546, 1546, 1575]}}, "density_of_states": {"bin_width_cm-1": 100, "percent_of_modes": [10, 22, 16, 11, 0, 0, 8, 5, 7, 0, 4, 3, 0, 5, 4, 4, 0], "percent_imaginary": "<0.1"}, "mean_frequency_cm-1": null, "zero_point_energy_meV_per_atom": null, "vibrational_entropy_J_per_K_mol_atoms": null, "isochoric_heat_capacity_J_per_K_mol_atoms": null}, "structure": {"cell": {"a": 9.662, "c": 8.147}, "sites": [["Ba", "3a", 0, 0, 0], ["Zn", "9d", 0.5454, 0, 0], ["C", "3b", 0, 0, 0.5], ["C", "9e", 0.4519, 0, 0.5], ["O", "9e", 0.5874, 0, 0.5], ["O", "9e", 0.8661, 0, 0.5], ["O", "18f", 0.0093, 0.2131, 0.1995]], "relaxed_in": "r²SCAN", "starting_structure": "a calculated one from the Alexandria database"}, "ground_state": {"method": "r²SCAN", "program": "our DFT code", "energy_above_hull_meV_per_atom": 55, "magnetic_order": "none"}, "notes_on_the_results": {"notes": ["There are imaginary modes at 1 of the 4 wavevectors that were calculated. The lowest calculated mode is 34i cm⁻¹ at Γ. It has 41% of its kinetic energy on Ba, 41% on O and 14% on Zn. So the crystal would distort at 0 K, unless zero-point motion prevents it. Heat can make such a structure stable, which harmonic phonons can't show.", "The sums over the modes don't count as values, since they need every mode to be real. With every imaginary mode taken as a real one of the same size, the sums over the zone give a mean frequency of 534 cm⁻¹, a zero-point energy of 99.3 meV per atom, and at 298 K an entropy of 19.2 and a heat capacity of 16.0 J/(K·mol of atoms). The lowest gap in the spectrum runs from 378 to 673 cm⁻¹."]}, "run_times": {"this_property": ["Our DFT code, r²SCAN single point, 27 runs (20 atoms, 4×4×4 k-mesh): 14 to 28 s each on 4 vCPUs, summing to 8.7 min.", "Our DFT code, r²SCAN single point, 75 runs (40 atoms, 32 k-points): 8 to 23 s each on 16 vCPUs, summing to 18 min.", "Our DFT code, r²SCAN DFPT permittivity and Born charges with their ground state (20 atoms, 54 k-points, further k-points of its own for the field's response): 15 s on 16 vCPUs (AMD EPYC).", "phonopy, phonon spectrum and thermal properties from given force constants (20 atoms): 7 s on 4 vCPUs (Intel Xeon).", "phonopy, phonon density of states from given force constants (20 atoms): 2 s on 4 vCPUs (Intel Xeon).", "phonopy, phonon dispersion from given force constants (20 atoms): 2 s on 4 vCPUs (Intel Xeon).", "Together these used 5.4 vCPU-hours."]}}